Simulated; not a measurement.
{"step": "Ru(C2H5)Cp(CO)2* + H* → RuCp(CO)2* + C2H6*", "covered_by": "H*, 20 in the cell, or 11.8 a nm²", "abbreviations": {"Cp": "cyclopentadienyl, C5H5"}, "face": "Ru(10-15)", "about": "Part of a network of reactions for the thermal atomic layer deposition of Ru on itself. The slab was cut from the crystal at rev-vdW-DF2's lattice (a = 2.711, c = 4.276 Å), and is 7.2 Å thick, with its lowest 50% of atoms held. It has narrow (0001) terraces, between steps of both close-packed sorts. In rev-vdW-DF2's tests of this slab with Cl, CO and an adatom, a finer k-mesh than the energies' moved an energy of adsorption by up to 0.01 eV (0.6%), a wider cell (where the site was the same) by 0.01 eV (0.6%), and more held layers by 0.13 eV (7.0%), where the percentages are of those energies' mean size.", "method": "Plane-wave PAW DFT in our DFT code. rev-vdW-DF2 made the structures and vibrations, from starts that learned potentials proposed, and r²SCAN+rVV10, optB88-vdW and RPBE are single points on those structures. optB88-vdW is close kin to rev-vdW-DF2, so their agreement shows little. RPBE has no dispersion, so it binds large fragments too weakly, to the slab and to each other. A star marks what is adsorbed. Energies are electronic, with no zero-point energy unless they say so. PET-MAD ran with D3 dispersion. The slab is Ru100, with its lowest 50 atoms held, in a cell of 1.69 nm² by 27.5 Å, with a dipole correction. Its k-mesh is 2×2 shifted for structures and 2×2 shifted for energies, which are extrapolated from a Gaussian smearing of 0.2 eV. Each energy had a search for lower electronic states. rev-vdW-DF2's also tested for a magnet, and the other methods have spin only where it found one. In a bond or a structure the slab's atoms are marked (s) and the layer's (l), and z is from the slab's highest atom under the layer alone. Atoms count as bonded within 1.22 times the sum of their covalent radii plus 0.1 Å, and hollows of different stacking aren't told apart. Wavenumbers are with the slab held still, so by the reduced mass the stretch of a bond to one of its atoms is too low, by up to about half where that atom is much the lighter. The layer is held still too, so the stretch of a heavy atom's bond to one of its light atoms can be several times too low. The layer's copies are spectators, and whatever the equation names is added to them. Every structure has that same count, which stay whole on the slab but are arranged anew, and its energy is taken against the layer alone, as its own search arranged it, which needn't be the lowest way. What is added can squeeze the spectators into the rest of a small cell, which can cost more than on a wide face at this coverage. Only a metal atom that is added, bare or in a complex, may bond to spectators, and not if one of its ligands is their like. Any other bond to one counts as another species, and so as another step. Whether such a layer would form, or last at a process's temperature, isn't tested here. Each reactant and product is at its lowest found, in a cell of its own with the whole layer. But Ru(C2H5)Cp(CO)2* was sought by landing the free molecule, so a lower form may lie behind a barrier. A path may pass through such a form, and the values still count from the given one.", "the_layer_alone_in_rev-vdW-DF2": {"copies_by_their_bonds": {"H to 3 Ru": 10, "H to 2 Ru": 10}}, "search": "The learned potential PET-MAD began 18 scans and 40 guesses with the bonds half made, tried tops in 112 further arrangements of the spectators, and refined the lowest. DFT tried 3 of its lowest paths, and a lower one may exist. Moves between sites, of the spectators too, are taken to be faster than the step.", "known_errors": ["Against 15 barriers of small molecules on Ru, Rh, Ir and NiAl, derived from measurements (three are those of functionals that match molecular beams, one of them RPBE), the mean absolute error was 0.41 eV (46% of the mean size) in rev-vdW-DF2, 0.50 (55%) in r²SCAN+rVV10, 0.35 (39%) in optB88-vdW and 0.16 (18%) in RPBE. On average rev-vdW-DF2 put the 7 from the gas 0.56 eV (77%) too low, the 5 splittings on the surface 0.29 eV (31%) too low and the 3 recombinations 0.28 eV (22%) too high. In rev-vdW-DF2, 29 differences between them of over 0.2 eV (0.87 on average) were 58% off, and 86% had the right sign. So rev-vdW-DF2 missed our pass mark (0.2 eV and 25%, with differences under 50% off and 85% right in sign). RPBE met it. Trends between faces are barely tested. No measured case had a halogen, a precursor or a large ligand, or was on Mo or a silicide.", "In all 26 whole reactions that were checked against tabulated enthalpies (of metal halides, carbonyls and RuO₄), all four methods put the way from the gaseous precursor to the film too far uphill, by a mean 1.6 to 1.9 eV a molecule (47% to 57% of the mean size). Their spread doesn't show this error, and how it's shared among the steps is unknown.", "That check is of clean faces. Among spectators only two values were checked, water's binding among O on Ru and CO's barrier to burning among O on Rh (with 0.44 of a layer, against the measured 0.5), and the mean absolute error was 0.18 eV (20% of the mean size) in rev-vdW-DF2, 0.33 (37%) in r²SCAN+rVV10, 0.18 (21%) in optB88-vdW and 0.27 (30%) in RPBE. These are too few for a pass.", "A lower arrangement may exist. A fragment that is no step's reactant has seldom had such a start.", "Of 161 random states and tops on covered faces, a search twice as long from another seed found one lower by over 0.1 eV for 29 (18%), by 1.12 eV at most, and only a higher one for 25. It found one for 1 of the 2 that had none.", "In 14 random cases with no spin in the narrower cells, VASP's r²SCAN+rVV10 gave the saddles' heights over their two ends within 0.008 eV of this program's on average (1.0% of their mean size), and 0.04 eV at worst."], "outcome": "The top is a saddle that was converged on DFT's forces, with a negative curvature along its mode. DFT relaxations from its two sides gave the structures before and after it. Those could stop at 0.05 eV/Å, so either may be a shelf and no true minimum.", "top_above_the_reactants_eV": {"covered": {"rev-vdW-DF2": 1.26, "r²SCAN+rVV10": 1.51, "optB88-vdW": 1.15, "RPBE": 0.36, "range": "1.15 eV, 107% of their mean size (0.36 eV without RPBE)"}}, "rates": {"about": "By transition-state theory, at kT/h over the highest in free energy of the top and the two sides, with no tunnelling, diffusion or count of equivalent paths. Where two fragments meet, a constant is per site, and is to be multiplied by both coverages. The adsorbate's atoms vibrate harmonically on a rigid slab, with imaginary modes and those under 50 cm⁻¹ raised to that, which understates the entropy of what is loosely bound. They leave out the layer's own vibrations and the entropy of its arrangements. The products apart have no energy here, so no rise to them is counted.", "°C": [200, 300, 400], "forward": {"rev-vdW-DF2_zero_point_change_to_the_top_eV": 0.05, "rev-vdW-DF2_prefactor_over_the_top_at_300_°C_per_s": "2.6e+13", "log10_rate_constant_per_s": {"rev-vdW-DF2": [-0.6, 1.9, 3.6], "r²SCAN+rVV10": [-3.2, -0.3, 1.8], "optB88-vdW": [0.6, 2.8, 4.4], "RPBE": [9.0, 9.8, 10.4], "range": [12.2, 10.1, 8.6], "range_without_RPBE": [3.8, 3.1, 2.6]}}}, "in_rev-vdW-DF2": {"apart": {"Ru(C2H5)Cp(CO)2*": "Ru to 3 Ru; C to 1 Ru (×3); O to 1 Ru", "H*": "H to 2 Ru"}, "along_the_path": {"before": {"eV_against_the_top_on_the_structures_mesh": 0.0, "parting_Ru1–C2_Å": 2.23, "forming_C2–H23_Å": 1.92, "bonded": "Ru to 1 Ru; C to 2 Ru (×2); O to 1 Ru (×2)"}, "top": {"eV_against_the_top_on_the_structures_mesh": 0.0, "parting_Ru1–C2_Å": 2.25, "forming_C2–H23_Å": 1.78, "bonded": "Ru to 1 Ru; C to 2 Ru (×2); O to 1 Ru (×2)"}, "after": {"eV_against_the_top_on_the_structures_mesh": -2.31, "parting_Ru1–C2_Å": 4.87, "forming_C2–H23_Å": 1.1, "bonded": "Ru to 3 Ru; C to 1 Ru (×2); O to 1 Ru"}}, "at_the_top": {"bonds_to_the_slab_Å": {"Ru1–Ru(s)": [2.78], "C19–Ru(s)": [2.02, 2.42], "O20–Ru(s)": [2.17], "C21–Ru(s)": [2.11, 2.14], "O22–Ru(s)": [2.23]}, "own_bonds_Å": {"Ru1–C2": 2.25, "C2–C5": 1.52, "Ru1–C9": 2.31, "Ru1–C11": 2.26, "C9–C11": 1.42, "Ru1–C13": 2.25, "C11–C13": 1.44, "Ru1–C15": 2.29, "C13–C15": 1.42, "Ru1–C17": 2.31, "C9–C17": 1.43, "C15–C17": 1.43, "Ru1–C19": 1.98, "C19–O20": 1.23, "Ru1–C21": 2.0, "C21–O22": 1.24, "Ru1–H23": 1.59}, "bader_charge_e": -0.5, "bader_charges_e": {"Ru1": 0.74, "C2": -0.1, "C5": 0.04, "C9": -0.09, "C11": -0.1, "C13": -0.1, "C15": -0.08, "C17": -0.1, "C19": 0.54, "O20": -1.09, "C21": 0.48, "O22": -1.07}, "work_function_eV": {"the_layer_alone": 5.53, "with_it": 4.36}, "wavenumbers_cm-1": "220i 29 50 52 60 91 98 114 127 149 165 171 251 277 299 308 319 334 363 379 400 430 442 458 493 579 584 627 651 741 800 817 819 824 833 903 908 954 966 990 1004 1019 1044 1049 1107 1172 1231 1246 1339 1345 1364 1405 1416 1430 1438 1445 1493 1525 2152 2928 2969 2988 2997 3032 3120 3136 3142 3148 3157", "to_the_nearest_spectators_Å": ["O20–H(l) 2.43", "H18–H(l) 2.49", "C21–H(l) 2.68"]}}, "notes": ["Ru(C2H5)Cp(CO)2* is bound differently on the clean face (Ru to 4 Ru; C to 1 Ru (×4); O to 1 Ru (×2); C to 3 Ru), so the two faces' values are of unlike states.", "Some of the clean face's values are from a cell of another width."], "run_times": ["a search for a fragment's layers with the learned potential PET-MAD (140 atoms): 1,670 s on 16 vCPUs (AMD EPYC).", "anneals by molecular dynamics, and relaxations with a learned potential, and not DFT (120 atoms): 63 s on one shared H100.", "relaxations with a learned potential, and not DFT (120 atoms): 1 s on one shared H100.", "rev-vdW-DF2 relaxation of a slab in our DFT code, 4 runs (120 atoms): 158 to 213 s each on 16 vCPUs (AMD EPYC).", "rev-vdW-DF2 single point on a slab in our DFT code, with a search for lower electronic states, 4 runs (120 to 143 atoms): 84 to 1,508 s each on 16 vCPUs (AMD EPYC, Intel Xeon).", "a search for a fragment's poses with the learned potential PET-MAD (122 atoms): 2,779 s on 16 vCPUs (AMD EPYC).", "a search for a step's saddles with the learned potential PET-MAD, 2 runs (123 to 143 atoms): 3,011 to 3,901 s each on 16 vCPUs (AMD EPYC).", "a search for a fragment's poses among spectators with the learned potential PET-MAD (142 atoms): 1,395 s on 16 vCPUs (Intel Xeon).", "rev-vdW-DF2 search for a saddle and its ends in our DFT code, with the learned potential PET-MAD choosing the steps (143 atoms): 4,390 s on 16 vCPUs (AMD EPYC).", "r²SCAN+rVV10 single point on a slab in our DFT code, with a search for lower electronic states, 2 runs (120 to 143 atoms): 261 to 347 s each on 16 vCPUs (AMD EPYC).", "optB88-vdW single point on a slab in our DFT code, with a search for lower electronic states, 2 runs (120 to 143 atoms): 77 to 129 s each on 16 vCPUs (AMD EPYC).", "RPBE single point on a slab in our DFT code, with a search for lower electronic states, 2 runs (120 to 143 atoms): 51 to 78 s each on 16 vCPUs (AMD EPYC).", "rev-vdW-DF2 force constants of an adsorbate by finite differences in our DFT code, 4 runs (143 atoms): 1,525 to 2,210 s each on 16 vCPUs (AMD EPYC, Intel Xeon)."]}